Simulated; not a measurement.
{"material": "amorphous Co₇₉P₁₁Nb₁₀", "nominal_atomic_percent": {"Co": 79.0, "Nb": 10.0, "P": 11.0}, "how_its_cells_were_made": "The learned potential PET-OMat-S 1.0 cooled 4 melts of about 100 atoms (starting temperature 1900 to 2100 K) at 20 to 23 K/ps, with its pressure corrected to DFT's, to 45% of their starting temperature, and then to 300 K in a few ps. VASP, in r²SCAN at one k-point, with collinear spin from a ferromagnetic start, then relaxed each glass's atoms and volume at 0 K. So fast a quench leaves more disorder than a real glass has, and the composition may really crystallise or unmix.", "cell": "Number 1 of 4. One cell's values scatter about the glass's.", "atoms_in_the_cell": {"Co": 79, "Nb": 10, "P": 11}, "structure": {"method": "A learned potential's quench, relaxed in r²SCAN by VASP.", "cubic_cell_side_angstrom": 10.506, "positions_angstrom": {"Co": [[6.25, 3.54, 7.94], [4.0, 0.21, 2.25], [5.67, 1.67, 9.72], [4.8, 5.31, 6.22], [2.97, 0.28, 4.4], [8.14, 1.37, 0.61], [4.88, 10.18, 0.09], [1.97, 2.46, 4.52], [9.94, 9.04, 3.42], [0.55, 5.95, 6.33], [8.86, 4.14, 0.41], [10.41, 5.15, 2.13], [9.21, 6.96, 8.03], [4.38, 7.8, 6.68], [3.46, 4.5, 4.13], [8.09, 9.49, 7.81], [2.63, 4.01, 6.25], [1.82, 9.23, 2.7], [0.46, 0.63, 3.79], [6.04, 7.78, 10.42], [8.25, 6.48, 1.14], [0.82, 3.92, 0.08], [2.48, 10.1, 0.4], [0.89, 1.22, 10.24], [10.17, 3.09, 3.64], [7.51, 2.67, 4.4], [6.25, 5.29, 1.33], [1.0, 0.85, 6.06], [10.32, 9.23, 7.38], [6.48, 7.74, 2.29], [5.68, 0.95, 3.82], [4.22, 6.33, 0.55], [1.84, 1.27, 2.15], [9.78, 4.6, 8.11], [8.42, 3.09, 6.9], [8.35, 8.01, 9.85], [5.63, 9.83, 8.21], [5.14, 9.04, 3.93], [8.16, 3.92, 2.51], [10.48, 10.29, 1.39], [9.39, 10.19, 5.43], [6.68, 7.57, 7.92], [5.11, 5.94, 8.59], [3.57, 0.75, 8.89], [1.8, 3.67, 2.33], [7.14, 10.0, 10.09], [1.86, 6.16, 10.35], [4.03, 4.38, 1.83], [3.02, 1.56, 6.61], [0.07, 7.49, 1.65], [9.92, 6.03, 10.19], [7.32, 5.62, 9.53], [6.35, 10.09, 1.9], [5.24, 4.09, 10.16], [8.47, 9.05, 1.45], [3.88, 2.36, 3.16], [9.55, 2.54, 9.36], [4.74, 6.4, 3.32], [1.91, 7.92, 7.53], [4.2, 8.41, 1.73], [9.76, 1.08, 7.51], [10.21, 2.34, 1.46], [0.27, 3.4, 6.16], [6.5, 6.85, 5.13], [9.43, 10.47, 9.57], [2.69, 6.44, 5.38], [7.59, 1.34, 8.48], [1.49, 10.46, 8.36], [0.47, 6.92, 3.99], [5.72, 4.1, 3.68], [3.95, 3.31, 8.16], [7.51, 5.55, 7.13], [2.91, 5.73, 7.85], [8.74, 7.1, 3.31], [7.49, 9.22, 4.01], [2.35, 6.3, 2.56], [4.9, 2.7, 5.57], [4.81, 10.47, 5.88], [1.15, 4.76, 4.34]], "Nb": [[0.46, 8.53, 9.74], [8.89, 7.79, 5.76], [1.45, 2.81, 8.33], [1.28, 8.87, 5.34], [3.37, 2.21, 0.39], [3.69, 8.31, 9.27], [8.51, 0.82, 3.07], [9.01, 5.01, 4.95], [6.08, 2.44, 1.71], [7.24, 0.77, 6.04]], "P": [[3.14, 9.72, 7.07], [3.06, 4.48, 9.87], [0.81, 6.28, 8.47], [7.29, 3.19, 9.82], [5.23, 1.51, 7.51], [9.45, 1.9, 5.31], [6.67, 4.07, 5.82], [7.04, 5.78, 3.28], [3.23, 8.01, 3.92], [2.22, 7.95, 0.9], [6.36, 8.86, 6.07]]}}, "density": {"method": "The volume that VASP's r²SCAN gave after the learned potential's quench.", "known_error": "Against 31 measured amorphous metals it was 3% high on average, and its root-mean-square error in a change was 9%.", "g_per_cm3": 8.48}}